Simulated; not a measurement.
{"formula": "La6CoRh2", "space_group": "P2_1/c", "property": "a calculation that gave no result", "of": {"calculation": "the spins' linear response", "settings": {"transition": "Curie", "functional": "r2SCAN"}}, "method": {"name": "the spins' linear response, for the crystal as relaxed in r²SCAN", "program": "dft"}, "notes": ["The remaining notes are on the crystal's structure and ground state.", "r²SCAN puts the magnetic metals Cr, Fe and Co too low in energy beside many of their compounds, so one that has been made can seem unstable, most of all where that element is among its competing phases."], "caution": "The crystal's structure or ground state is in some doubt; see the notes after the results.", "structure": {"cell": {"a": 6.863, "b": 7.419, "c": 12.293, "beta": 121.16}, "sites": [["La", "4e", 0.0788, 0.065, 0.2454], ["La", "4e", 0.2617, 0.6875, 0.0832], ["La", "4e", 0.376, 0.1739, 0.0639], ["Co", "2a", 0, 0, 0], ["Rh", "4e", 0.3213, 0.1102, 0.7814]], "relaxed_in": "r²SCAN", "starting_structure": "a calculated one from the Alexandria database"}, "ground_state": {"method": "r²SCAN", "program": "dft", "energy_above_hull_meV_per_atom": 54, "magnetic_order": "ferromagnetic", "kind_of_order_is_decided_in_this_method": false}, "notes_on_the_results": {"notes": ["The calculation in r²SCAN gave no ordering temperature. The response couldn't be completed, as happens where a moment dies on the finer mesh or the state is unstable, so there are no values.", "The remaining notes are on the crystal's structure and ground state.", "The magnetic order is undecided, since the lowest states are too close to rank with confidence. DFT often gives a metal weak moments that the real one lacks, so this one's may not be real."]}, "run_times": {"this_calculation": ["r²SCAN single point (18 atoms, 36 k-points, spin-polarised, light settings): 20 s on 16 vCPUs (AMD EPYC).", "r²SCAN single point with exchange couplings, stopped by an error (18 atoms, 192 k-points, spin-polarised): 16 min on 32 vCPUs (Intel Xeon).", "Together these used 8.6 vCPU-hours."]}}